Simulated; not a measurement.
{"formula": "ScPtGa4", "space_group": "Cmcm", "property": "optical response and colour of a metal", "method": {"name": "r²SCAN", "program": "dft", "known_error": "In our tests on 21 metals, its reflectance near 633 nm missed the measured one by 4 percentage points in the median, but by 19 to 28 in copper, TiN and AuAl₂, and in an earlier test by 38 in VN."}, "notes": ["The spectrum is that of independent particles, without local fields or spin–orbit coupling. The free electrons' damping isn't calculated, but taken as 0.1 eV. The transitions between bands are smeared by 0.1 eV, and their lifetimes, which would smooth peaks and dips, are left out.", "A reflectance is a flat surface's at normal incidence, and the colour is that of its mirror reflection in daylight. They and ε are means over polarisations. The film is free-standing and has that mean ε, and the sunlight is AM1.5G. The sphere is far smaller than the wavelength, and a value for a range is a mean over photon energy.", "The lowest plasmon is taken as the first energy at which ε₁ rises through zero with an ε₂ under 2, or under 5 if that zero is sharp. The strongest peak of energy loss can lie far higher. Over 8 eV ε₁ often grazes zero, so the plasmon can be many eV wide, and another zero could have counted. Its energy hasn't been tested against measurement."], "structure": {"cell": {"a": 4.122, "b": 14.848, "c": 6.745}, "sites": [["Sc", "4c", 0, 0.3711, 0.25], ["Pt", "4c", 0, 0.7217, 0.25], ["Ga", "4a", 0, 0, 0], ["Ga", "4c", 0, 0.5545, 0.25], ["Ga", "8f", 0, 0.1749, 0.0463]], "relaxed_in": "r²SCAN", "starting_structure": "a calculated one from the Alexandria database"}, "values": {"unscreened_plasma_energy_of_free_electrons_eV": 4.48, "least_unscreened_plasma_energy_over_polarisations_eV": 3.56, "polarisation_of_plasmon_and_onset": "along a", "lowest_plasmon_eV": 14.96, "interband_onset_eV": null, "reflectance_percent": {"450 nm": 61, "550 nm": 60, "633 nm": 61, "650 nm": 60}, "permittivity_at_633_nm": {"ε1": 0.02, "ε2": 30}, "interband_ε2": {"0.5 eV": 58, "0.75 eV": 48, "1 eV": 40, "1.25 eV": 33, "1.5 eV": 32, "2 eV": 29, "3 eV": 19, "5 eV": 7.5}, "colour_CIELAB": {"L*": 82, "a*": 0, "b*": 0, "C*": 0}, "sunlight_absorbed_by_an_opaque_piece_percent": 37, "daylight_through_a_10_nm_film_percent": 15, "width_of_hyperbolic_range_eV": 0.0, "absorption_of_a_small_sphere_in_water_um2_per_um3": {"400 to 700 nm": 11, "700 to 1350 nm": 4.0}, "mean_interband_ε2_from_800_to_2500_nm": 41}, "ground_state": {"method": "r²SCAN", "program": "dft", "energy_above_hull_meV_per_atom": 56, "magnetic_order": "none"}, "notes_on_the_results": {"notes": ["The free electrons' plasma energy is 4.48 eV (5.5 along a, 3.6 along b and 4.2 along c). The plasmon is given for light polarised along a, where the crystal conducts best. That polarisation's ε₁ first rises through zero at 1.35 eV, but with an ε₂ of 32 that is too damped to count as a plasmon. The lowest zero that is sharp, or has little loss, is the plasmon at 14.96 eV.", "For light polarised along a, the ε₂ of the transitions between bands is already over 1 at 0.3 eV, the lowest energy that is looked at, so no onset is given. A clear window, in which it stays under 1 just above the plasmon, is looked for only where the plasmon lies under 5 eV.", "At 633 nm, by axis, ε is −4.6 + 28i along a, 8.7 + 30i along b and −4.1 + 32i along c. Depending on the polarisation, it reflects 62% along a, 57% along b and 63% along c, a contrast of 7 points by the unrounded values.", "The absorption of a small sphere of it in water has no strong, clear peak between 0.5 and 5 eV, but rises to 70 μm² per μm³ by 5 eV. The sphere's plasmon needs ε₁ near −3.5 and a small ε₂.", "From 0.61 eV to 2.38 eV, ε₁ is negative for one polarisation and positive for another. But to count as hyperbolic it has to be larger in size than ε₂ in both, and no such range is 0.05 eV wide. Within that stretch it comes nearest at 0.85 eV, where ε is −16 + 39i along a, 14 + 37i along b and −21 + 67i along c.", "The remaining notes are on the crystal's structure and ground state.", "The crystal's relaxation began in space group P2_1/m with 12 atoms in the primitive cell, and ended within 0.03 Å of the higher symmetry of space group Cmcm."]}, "run_times": {"this_property": ["r²SCAN single point with independent-particle optics (12 atoms, 360 k-points, 180-point k-mesh for the optics, 164 bands, k·p interpolation between the k-points): 2.4 min on 4 vCPUs (AMD EPYC)."]}}